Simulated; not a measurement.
{"formula": "FePt5Sb", "space_group": "P4/mmm", "property": "magnetic ground state among collinear orders", "method": {"name": "r²SCAN", "program": "dft", "known_error": "On metals of V to Ni other than oxides and halides in our tests, it told rightly whether a magnet has a net moment or is an antiferromagnet in 82 of 96, made strong magnets' net moments 14% too large on average, and gave moments to 13 of 22 that have no magnetic order. Its competing phases and elements may have used any of our builds. Put on one zero, their energies agreed within 0.13 meV per atom in nine of ten, but about one magnetic run in fifty ended in another state."}, "notes": ["The moments are spins alone, and a site's is that within a sphere whose radius is about 0.4 of its atom's shortest bond.", "A label such as Pt1 counts that element's sites, in the structure's order.", "The values with spin–orbit coupling rest on a further run, with no atom moved and the spins started along c. All the others leave it out.", "Plain r²SCAN's moments in the antiferromagnetic metals that we tested were about right where the measured ones are large, but 1 to 2 μB too high where those are about 2 μB or less. Plain r²SCAN also gives moments, small or large, to many metals that have no magnetic order."], "caution": "Some of these results are doubtful; see the notes after them.", "values": {"magnetic_order": "antiferromagnetic", "kind_of_order_is_decided_in_this_method": true, "net_moment_μB_per_formula_unit": 0.0, "site_moments_μB": {"Fe": [3.62, -3.62], "Pt1": [0.22, -0.22], "Pt2": [0.18, -0.18]}, "with_spin_orbit": {"sizes_of_spin_moments_μB": {"Fe": 3.6, "Pt": 0.18}}, "without_it_on_the_same_k_points": {"sizes_of_spin_moments_μB": {"Fe": 3.62, "Pt": 0.19}}, "list_of_orders": [{"order": "the ground state's order (spins opposed in none of the Fe–Fe pairs at 3.94 Å and all at 7.53 Å)", "energy_meV_per_magnetic_atom": -70}, {"order": "spins opposed in half of the Fe–Fe pairs at 3.94 Å and all at 7.53 Å", "energy_meV_per_magnetic_atom": -51}, {"order": "spins opposed in half of the Fe–Fe pairs at 3.94 Å and none at 7.53 Å", "energy_meV_per_magnetic_atom": -48}, {"order": "spins opposed in all of the Fe–Fe pairs at 3.94 Å and all at 7.53 Å", "energy_meV_per_magnetic_atom": -4.1}, {"order": "parallel spins", "energy_meV_per_magnetic_atom": 0}]}, "structure": {"cell": {"a": 3.941, "c": 7.527}, "sites": [["Fe", "1a", 0, 0, 0], ["Pt", "1c", 0.5, 0.5, 0], ["Pt", "4i", 0, 0.5, 0.2538], ["Sb", "1d", 0.5, 0.5, 0.5]], "relaxed_in": "r²SCAN", "starting_structure": "a calculated one from the Alexandria database"}, "ground_state": {"method": "r²SCAN", "program": "dft", "energy_above_hull_meV_per_atom": 0}, "notes_on_the_results": {"notes": ["By their coarse meshes of k-points, the list's energies can be several meV off.", "Spins are parallel out to 5.57 Å, and opposed in all of the Fe–Fe pairs at 7.53 Å and in none at 7.88 Å. The spins form alternating (001) layers, 7.5 Å apart.", "This is the lowest state found from seven collinear starts. The list's distances and energies, per Fe, are from rougher runs with fewer k-points, on the structure relaxed from parallel spins. With the full k-points, and relaxed only where that promised a gain, this state lies 73 meV per Fe below parallel spins. Relaxing this order promised next to no gain, so its structure is the one to which the parallel start relaxed. The list leaves out further states, from +8.4 up."]}}